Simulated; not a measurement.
{"series": "Responses to fields and strains: Wurtzites with 2 Mg on cation sites and 2 Hf on cation sites, in a cell of 48 formula units, stress-free", "what_changes": "the host", "about": "These values are gathered from the members' own records, and the series may have further members that aren't given here. A pair of members is compared in the methods that have both. The methods disagree on it if two put it in opposite orders, each by more than any stated margin, and it's otherwise too close to tell if one is within that margin. Signs are counted likewise. A percentage is null where the mean size is within the margin. Agreement between methods doesn't show that they're right.", "quantities": [{"quantity": "the wurtzite phase's static permittivity along c", "methods_and_checks": [{"for": ["AlN", "Al0.75Sc0.25N", "Al0.67Sc0.33N"], "about": "DFT, for one domain at 0 K, from structures that the learned potential PET-MAD proposed. Each functional has its own relaxations. Against measurements, the static permittivity of stress-free cells in r²SCAN+rVV10 had errors of −35 to +15% (9 values) in AlN and its alloys."}, {"for": ["GaN"], "about": "DFT, for one domain at 0 K, from structures that the learned potential PET-MAD proposed. Each functional has its own relaxations. Against measurements, the static permittivity of stress-free cells in r²SCAN+rVV10 had errors of +0 to +1% (2 values) in GaN."}], "members": [{"member": "AlN", "r²SCAN+rVV10": 9.76, "r²SCAN": 9.78, "PBEsol": 10.45, "LDA": 10.18, "HSE06": 9.77}, {"member": "GaN", "r²SCAN+rVV10": 10.9, "r²SCAN": 10.99, "PBEsol": 11.58, "LDA": 11.11, "HSE06": 10.67}, {"member": "Al0.75Sc0.25N", "r²SCAN+rVV10": 12.63, "r²SCAN": 12.64, "PBEsol": 13.58, "LDA": 13.38, "HSE06": 12.53}, {"member": "Al0.67Sc0.33N", "r²SCAN+rVV10": 13.61, "r²SCAN": 13.52, "PBEsol": 14.81, "LDA": 14.81, "HSE06": 13.44}], "agreement": {"margin": 0.05, "all methods": {"on_each_member's_sign": {"agree": 4, "disagree": 0}, "on_each_pair's_order": {"agree": 6, "disagree": 0}}, "r²SCAN against r²SCAN+rVV10": {"on_each_member's_sign": {"agree": 4, "disagree": 0}, "on_each_pair's_order": {"agree": 6, "disagree": 0}, "mean_difference": 0.0075, "mean_absolute_difference_as_percent_of_the_mean_size": 0.4, "mean_absolute_difference_in_changes_between_members_as_percent_of_their_mean_size": 4.1}, "PBEsol against r²SCAN+rVV10": {"on_each_member's_sign": {"agree": 4, "disagree": 0}, "on_each_pair's_order": {"agree": 6, "disagree": 0}, "mean_difference": 0.88, "mean_absolute_difference_as_percent_of_the_mean_size": 7.5, "mean_absolute_difference_in_changes_between_members_as_percent_of_their_mean_size": 13.7}, "LDA against r²SCAN+rVV10": {"on_each_member's_sign": {"agree": 4, "disagree": 0}, "on_each_pair's_order": {"agree": 6, "disagree": 0}, "mean_difference": 0.645, "mean_absolute_difference_as_percent_of_the_mean_size": 5.5, "mean_absolute_difference_in_changes_between_members_as_percent_of_their_mean_size": 24.8}, "HSE06 against r²SCAN+rVV10": {"on_each_member's_sign": {"agree": 4, "disagree": 0}, "on_each_pair's_order": {"agree": 6, "disagree": 0}, "mean_difference": -0.123, "mean_absolute_difference_as_percent_of_the_mean_size": 1.1, "mean_absolute_difference_in_changes_between_members_as_percent_of_their_mean_size": 5.9}}}, {"quantity": "the wurtzite phase's e33, in C/m²", "methods_and_checks": [{"for": ["AlN", "Al0.75Sc0.25N", "Al0.67Sc0.33N"], "about": "DFT, for one domain at 0 K, from structures that the learned potential PET-MAD proposed. Each functional has its own relaxations. Against measurements, the constants e of stress-free cells in r²SCAN+rVV10 had errors of −13 to +24% (14 values) in AlN and its alloys."}, {"for": ["GaN"], "about": "DFT, for one domain at 0 K, from structures that the learned potential PET-MAD proposed. Each functional has its own relaxations. This quantity wasn't checked against measurements in GaN."}], "members": [{"member": "AlN", "r²SCAN+rVV10": 1.7, "r²SCAN": 1.65, "PBEsol": 1.78, "LDA": 1.85, "HSE06": 1.73}, {"member": "GaN", "r²SCAN+rVV10": 0.94, "r²SCAN": 0.87, "PBEsol": 0.9, "LDA": 0.96, "HSE06": 0.92}, {"member": "Al0.75Sc0.25N", "r²SCAN+rVV10": 2.39, "r²SCAN": 2.3, "PBEsol": 2.55, "LDA": 2.69, "HSE06": 2.41}, {"member": "Al0.67Sc0.33N", "r²SCAN+rVV10": 2.72, "r²SCAN": 2.58, "PBEsol": 2.96, "LDA": 3.2, "HSE06": 2.72}], "agreement": {"margin": 0.015, "all methods": {"on_each_member's_sign": {"agree": 4, "disagree": 0}, "on_each_pair's_order": {"agree": 6, "disagree": 0}}, "r²SCAN against r²SCAN+rVV10": {"on_each_member's_sign": {"agree": 4, "disagree": 0}, "on_each_pair's_order": {"agree": 6, "disagree": 0}, "mean_difference": -0.0875, "mean_absolute_difference_as_percent_of_the_mean_size": 4.5, "mean_absolute_difference_in_changes_between_members_as_percent_of_their_mean_size": 4.8}, "PBEsol against r²SCAN+rVV10": {"on_each_member's_sign": {"agree": 4, "disagree": 0}, "on_each_pair's_order": {"agree": 6, "disagree": 0}, "mean_difference": 0.11, "mean_absolute_difference_as_percent_of_the_mean_size": 6.7, "mean_absolute_difference_in_changes_between_members_as_percent_of_their_mean_size": 15.3}, "LDA against r²SCAN+rVV10": {"on_each_member's_sign": {"agree": 4, "disagree": 0}, "on_each_pair's_order": {"agree": 6, "disagree": 0}, "mean_difference": 0.237, "mean_absolute_difference_as_percent_of_the_mean_size": 12.3, "mean_absolute_difference_in_changes_between_members_as_percent_of_their_mean_size": 25.4}, "HSE06 against r²SCAN+rVV10": {"on_each_member's_sign": {"agree": 4, "disagree": 0}, "on_each_pair's_order": {"agree": 6, "disagree": 0}, "mean_difference": 0.0075, "mean_absolute_difference_as_percent_of_the_mean_size": 0.9, "mean_absolute_difference_in_changes_between_members_as_percent_of_their_mean_size": 2.8}}}, {"quantity": "the wurtzite phase's d33 with its plane clamped, in pm/V", "methods_and_checks": [{"for": ["AlN", "Al0.75Sc0.25N", "Al0.67Sc0.33N"], "about": "DFT, for one domain at 0 K, from structures that the learned potential PET-MAD proposed. Each functional has its own relaxations. Against measurements, the constants d of stress-free cells in r²SCAN+rVV10 had errors of −22 to +28% (9 values) in AlN and its alloys."}, {"for": ["GaN"], "about": "DFT, for one domain at 0 K, from structures that the learned potential PET-MAD proposed. Each functional has its own relaxations. This quantity wasn't checked against measurements in GaN."}], "members": [{"member": "AlN", "r²SCAN+rVV10": 4.98, "r²SCAN": 4.82, "PBEsol": 5.67, "LDA": 5.64, "HSE06": 5.12}, {"member": "GaN", "r²SCAN+rVV10": 2.57, "r²SCAN": 2.41, "PBEsol": 2.61, "LDA": 2.62, "HSE06": 2.54}, {"member": "Al0.75Sc0.25N", "r²SCAN+rVV10": 10.62, "r²SCAN": 10.1, "PBEsol": 12.73, "LDA": 13.18, "HSE06": 10.81}, {"member": "Al0.67Sc0.33N", "r²SCAN+rVV10": 14.58, "r²SCAN": 13.45, "PBEsol": 18.54, "LDA": 20.4, "HSE06": 14.62}], "agreement": {"margin": 0.05, "all methods": {"on_each_member's_sign": {"agree": 4, "disagree": 0}, "on_each_pair's_order": {"agree": 6, "disagree": 0}}, "r²SCAN against r²SCAN+rVV10": {"on_each_member's_sign": {"agree": 4, "disagree": 0}, "on_each_pair's_order": {"agree": 6, "disagree": 0}, "mean_difference": -0.493, "mean_absolute_difference_as_percent_of_the_mean_size": 6.0, "mean_absolute_difference_in_changes_between_members_as_percent_of_their_mean_size": 7.8}, "PBEsol against r²SCAN+rVV10": {"on_each_member's_sign": {"agree": 4, "disagree": 0}, "on_each_pair's_order": {"agree": 6, "disagree": 0}, "mean_difference": 1.7, "mean_absolute_difference_as_percent_of_the_mean_size": 20.8, "mean_absolute_difference_in_changes_between_members_as_percent_of_their_mean_size": 31.6}, "LDA against r²SCAN+rVV10": {"on_each_member's_sign": {"agree": 4, "disagree": 0}, "on_each_pair's_order": {"agree": 6, "disagree": 0}, "mean_difference": 2.27, "mean_absolute_difference_as_percent_of_the_mean_size": 27.8, "mean_absolute_difference_in_changes_between_members_as_percent_of_their_mean_size": 46.1}, "HSE06 against r²SCAN+rVV10": {"on_each_member's_sign": {"agree": 4, "disagree": 0}, "on_each_pair's_order": {"agree": 6, "disagree": 0}, "mean_difference": 0.085, "mean_absolute_difference_as_percent_of_the_mean_size": 1.2, "mean_absolute_difference_in_changes_between_members_as_percent_of_their_mean_size": 1.8}}}, {"quantity": "the wurtzite phase's thickness coupling kt², in %", "methods_and_checks": [{"for": ["AlN", "Al0.75Sc0.25N", "Al0.67Sc0.33N"], "about": "DFT, for one domain at 0 K, from structures that the learned potential PET-MAD proposed. Each functional has its own relaxations. Against measurements, the coupling of stress-free cells in r²SCAN+rVV10 had errors of −4 to +94% (7 values) in AlN and its alloys."}, {"for": ["GaN"], "about": "DFT, for one domain at 0 K, from structures that the learned potential PET-MAD proposed. Each functional has its own relaxations. This quantity wasn't checked against measurements in GaN."}], "members": [{"member": "AlN", "r²SCAN+rVV10": 8.9, "r²SCAN": 8.4, "PBEsol": 9.8, "LDA": 10.4, "HSE06": 9.3}, {"member": "GaN", "r²SCAN+rVV10": 2.4, "r²SCAN": 2.1, "PBEsol": 2.2, "LDA": 2.5, "HSE06": 2.4}, {"member": "Al0.75Sc0.25N", "r²SCAN+rVV10": 18.5, "r²SCAN": 17.2, "PBEsol": 21.2, "LDA": 23.0, "HSE06": 19.0}, {"member": "Al0.67Sc0.33N", "r²SCAN+rVV10": 24.7, "r²SCAN": 22.5, "PBEsol": 29.5, "LDA": 33.2, "HSE06": 25.0}], "agreement": {"margin": 0.15, "all methods": {"on_each_member's_sign": {"agree": 4, "disagree": 0}, "on_each_pair's_order": {"agree": 6, "disagree": 0}}, "r²SCAN against r²SCAN+rVV10": {"on_each_member's_sign": {"agree": 4, "disagree": 0}, "on_each_pair's_order": {"agree": 6, "disagree": 0}, "mean_difference": -1.07, "mean_absolute_difference_as_percent_of_the_mean_size": 7.9, "mean_absolute_difference_in_changes_between_members_as_percent_of_their_mean_size": 8.5}, "PBEsol against r²SCAN+rVV10": {"on_each_member's_sign": {"agree": 4, "disagree": 0}, "on_each_pair's_order": {"agree": 6, "disagree": 0}, "mean_difference": 2.05, "mean_absolute_difference_as_percent_of_the_mean_size": 15.8, "mean_absolute_difference_in_changes_between_members_as_percent_of_their_mean_size": 22.0}, "LDA against r²SCAN+rVV10": {"on_each_member's_sign": {"agree": 4, "disagree": 0}, "on_each_pair's_order": {"agree": 6, "disagree": 0}, "mean_difference": 3.65, "mean_absolute_difference_as_percent_of_the_mean_size": 26.8, "mean_absolute_difference_in_changes_between_members_as_percent_of_their_mean_size": 36.9}, "HSE06 against r²SCAN+rVV10": {"on_each_member's_sign": {"agree": 4, "disagree": 0}, "on_each_pair's_order": {"agree": 6, "disagree": 0}, "mean_difference": 0.3, "mean_absolute_difference_as_percent_of_the_mean_size": 2.2, "mean_absolute_difference_in_changes_between_members_as_percent_of_their_mean_size": 2.1}}}, {"quantity": "the wurtzite phase's C33, in GPa", "methods_and_checks": [{"for": ["AlN", "Al0.75Sc0.25N", "Al0.67Sc0.33N"], "about": "DFT, for one domain at 0 K, from structures that the learned potential PET-MAD proposed. Each functional has its own relaxations. Against measurements, the stiffness of stress-free cells in r²SCAN+rVV10 had errors of −16 to +14% (19 values) in AlN and its alloys."}, {"for": ["GaN"], "about": "DFT, for one domain at 0 K, from structures that the learned potential PET-MAD proposed. Each functional has its own relaxations. Against measurements, the stiffness of stress-free cells in r²SCAN+rVV10 had errors of −2 to +5% (5 values) in GaN."}], "members": [{"member": "AlN", "r²SCAN+rVV10": 342.0, "r²SCAN": 342.0, "PBEsol": 314.0, "LDA": 328.0, "HSE06": 338.0}, {"member": "GaN", "r²SCAN+rVV10": 365.0, "r²SCAN": 361.0, "PBEsol": 344.0, "LDA": 368.0, "HSE06": 363.0}, {"member": "Al0.75Sc0.25N", "r²SCAN+rVV10": 225.0, "r²SCAN": 228.0, "PBEsol": 200.0, "LDA": 204.0, "HSE06": 223.0}, {"member": "Al0.67Sc0.33N", "r²SCAN+rVV10": 186.0, "r²SCAN": 192.0, "PBEsol": 160.0, "LDA": 157.0, "HSE06": 186.0}], "agreement": {"margin": 1.5, "all methods": {"on_each_member's_sign": {"agree": 4, "disagree": 0}, "on_each_pair's_order": {"agree": 6, "disagree": 0}}, "r²SCAN against r²SCAN+rVV10": {"on_each_member's_sign": {"agree": 4, "disagree": 0}, "on_each_pair's_order": {"agree": 6, "disagree": 0}, "mean_difference": 1.25, "mean_absolute_difference_as_percent_of_the_mean_size": 1.2, "mean_absolute_difference_in_changes_between_members_as_percent_of_their_mean_size": 5.0}, "PBEsol against r²SCAN+rVV10": {"on_each_member's_sign": {"agree": 4, "disagree": 0}, "on_each_pair's_order": {"agree": 6, "disagree": 0}, "mean_difference": -25.0, "mean_absolute_difference_as_percent_of_the_mean_size": 8.9, "mean_absolute_difference_in_changes_between_members_as_percent_of_their_mean_size": 3.4}, "LDA against r²SCAN+rVV10": {"on_each_member's_sign": {"agree": 4, "disagree": 0}, "on_each_pair's_order": {"agree": 6, "disagree": 0}, "mean_difference": -15.2, "mean_absolute_difference_as_percent_of_the_mean_size": 6.0, "mean_absolute_difference_in_changes_between_members_as_percent_of_their_mean_size": 15.7}, "HSE06 against r²SCAN+rVV10": {"on_each_member's_sign": {"agree": 4, "disagree": 0}, "on_each_pair's_order": {"agree": 6, "disagree": 0}, "mean_difference": -2.0, "mean_absolute_difference_as_percent_of_the_mean_size": 0.7, "mean_absolute_difference_in_changes_between_members_as_percent_of_their_mean_size": 1.8}}}]}